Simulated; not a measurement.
{"formula": "Fr3Ge2Cl7", "space_group": "I4/mmm", "property": "spin–orbit splittings at the band edges", "method": {"name": "r²SCAN with spin–orbit coupling", "program": "dft", "known_error": "In our tests on 11 semiconductors with no atom heavier than tellurium, r²SCAN's split-off energies were typically 5% under the measured ones (in Carrier and Wei, arXiv:cond-mat/0403409), while its gaps are usually too narrow, and its spin splittings have had only one test against measurement (Sakano et al., arXiv:1205.3005)."}, "notes": ["The bands, and so the gap, were made self-consistent with spin–orbit coupling, with no atom moved.", "The crystal has an inversion, which with time reversal keeps every level twofold, so no band's spins are split.", "Coordinates of k are in the reciprocal axes of the conventional cell.", "The remaining notes are on the crystal's structure and ground state.", "Nearly all the compounds of Fr from which the hull is built are copies of like elements' compounds, so a missing competing phase is likelier than usual.", "The gap of a halide in r²SCAN+rVV10 is typically 25 to 35% too narrow, by our tests."], "values": {"r²SCAN_gap_without_the_coupling_eV": 1.44, "r²SCAN_gap_with_the_coupling_eV": 1.37, "valence_top_at": "zone-boundary point k = (0.5, 0.5, 0)", "conduction_bottom_at": "zone-boundary point k = (0.5, 0.5, 0)", "valence_spin_splitting_meV": 0, "valence_spin_splitting_coefficient_α_eV_Å": 0, "conduction_spin_splitting_meV": 0, "conduction_spin_splitting_coefficient_α_eV_Å": 0}, "structure": {"cell": {"a": 5.257, "c": 27.861}, "sites": [["Fr", "2a", 0, 0, 0], ["Fr", "4e", 0, 0, 0.183], ["Ge", "4e", 0, 0, 0.4036], ["Cl", "2b", 0, 0, 0.5], ["Cl", "4e", 0, 0, 0.3098], ["Cl", "8g", 0, 0.5, 0.095]], "relaxed_in": "r²SCAN+rVV10", "starting_structure": "a guess, made by putting other elements into another crystal's structure, with its cell estimated from like compounds, by learned potentials and a fit to DFT's volumes"}, "ground_state": {"method": "r²SCAN+rVV10", "program": "dft", "energy_above_hull_meV_per_atom": 24, "magnetic_order": "none"}, "notes_on_the_results": {"notes": ["Without the coupling, neither edge is a threefold level that lies clear of the other bands, so no split-off energy is given."]}, "run_times": {"this_property": ["r²SCAN single point, 2 runs (12 atoms): 18 s (25 k-points) and 23 s (100 k-points) on 4 vCPUs (Intel Xeon).", "r²SCAN single point with band energies, 4 runs (12 atoms, 25 k-points): from 13 s (bands at 5 k-points) to 27 s (bands at 29 k-points) on 4 vCPUs (Intel Xeon), summing to 82 s.", "r²SCAN+SOC single point with band energies (12 atoms, 25 k-points, with a search for the band edges over many further k-points): 67 s on 16 vCPUs (AMD EPYC).", "Together these used 26 vCPU-minutes."]}}